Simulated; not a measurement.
{"formula": "Ca3Cu2Zn2As4", "space_group": "P-3m1", "property": "point defect", "of": {"defect": "Ca on Zn's site"}, "method": {"name": "HSE06 supercell at one k-point, with the atoms held where r²SCAN left them after a search in PBEsol, and corrected for its size", "program": "VASP 6.6.1, with our DFT code for the band gap and the permittivities, and pydefect 0.10.1 for the correction"}, "notes": ["Charges from +2 to −2 were calculated, in a supercell of 77 atoms whose images lie 11.0 Å apart. There, at one mean-value k-point, away from Γ, VASP relaxed 15 defect structures with PBEsol, and then, with r²SCAN, the best at each charge that the defect held. A relaxation stops, often at its first step in the second functional, once it is predicted to gain under 4 meV more in the first or 8 meV in the second, and that gain is counted. One that runs out of steps may have up to 50 meV left. The size correction (after Kumagai and Oba) uses a static permittivity of 17 to 21 by axis, from our DFT code's perturbation theory with r²SCAN. That functional gives this crystal a direct gap of only 0.21 eV, so the permittivity is a rough one, from a coarse k-mesh that avoids the points of high symmetry.", "VASP then ran HSE06 on one of the defect's structures and on the perfect cell, with the atoms held. Those are the states that were stable in r²SCAN or might become so, and the hybrid hasn't tested any other charge. The valence-band top is the perfect cell's highest level, moved by r²SCAN's step from its k-point to the true top, and the gap of 0.7 eV is HSE06's by our DFT code.", "An electron that might trap itself beside it wasn't sought. Only the nearest neighbours are listed, so longer bonds may be left out."], "caution": "The crystal's structure or ground state is in some doubt; see the notes after the results.", "structure": {"cell": {"a": 4.155, "c": 14.911}, "sites": [["Ca", "1a", 0, 0, 0], ["Ca", "2c", 0, 0, 0.2661], ["Cu", "2d", "1/3", "2/3", 0.1347], ["Zn", "2d", "1/3", "2/3", 0.5616], ["As", "2d", "1/3", "2/3", 0.3876], ["As", "2d", "1/3", "2/3", 0.8669]], "relaxed_in": "r²SCAN", "starting_structure": "a calculated one from the Open Quantum Materials Database"}, "values": {"host_band_gap_eV": 0.67, "stable_charges": [0], "transition_levels": []}, "ground_state": {"method": "r²SCAN", "program": "our DFT code", "energy_above_hull_meV_per_atom": 0, "magnetic_order": "none"}, "notes_on_the_results": {"notes": ["The defect is neutral at every Fermi level, with no level found in the gap. No positive state was found to be stable in the gap. No negative state was found to be stable in the gap.", "Counting from the valence-band top, the study from r²SCAN's energies, in the same gap, has no level in the gap.", "At a charge of 0, it has 4 As at 2.71 Å and 3 Zn at 3.05 Å, where Zn had 4 As at 2.52 to 2.59 Å and 3 Zn at 3.02 Å.", "The remaining notes are on the crystal's structure and ground state.", "In r²SCAN, a gap as narrow as this crystal's is often half the real one, or less."], "on_the_method": {"known_error": "This sort of defect wasn't checked systematically, but donors' levels deeper than 0.1 eV were 0.3 eV from measured ones on average, and anion vacancies' 0.5 eV."}}, "run_times": {"this_property": ["Our DFT code, r²SCAN single point (11 atoms, 72 k-points): 8 s on 4 vCPUs (AMD EPYC).", "Our DFT code, HSE06 single point with band energies, 3 runs (11 atoms, 98 k-points): from 69 s (bands at 1 k-point) to 2.2 min (bands at 4 k-points) on 16 vCPUs (AMD EPYC), summing to 4.7 min.", "Our DFT code, r²SCAN single point with band energies (11 atoms, 98 k-points, bands at 4 k-points): 7 s on 4 vCPUs (AMD EPYC).", "Our DFT code, r²SCAN DFPT permittivity and Born charges with their ground state (11 atoms, 54 k-points): 3.0 min on 16 vCPUs (AMD EPYC).", "Our DFT code, r²SCAN DFPT Γ-point phonons with their ground state (11 atoms, 54 k-points): 8.1 min on 16 vCPUs (AMD EPYC).", "pydefect, finite-size charge corrections, 12 runs: 2 s each on 4 vCPUs (AMD EPYC), summing to 24 s.", "Its runs, timed or not, include those on the perfect crystal, and the semilocal search for the defect's structures."]}}